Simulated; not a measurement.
{"subject": "Diffusion of one V adatom on monolayer 1T-PtS₂", "series": ["Adatoms on monolayer 1T-PtS₂, in which the adatom changes", "V adatoms on free-standing monolayers, in which the monolayer changes"], "substrate": "The cell has Pt₁₆S₃₂ and one adatom, in 14.09 × 14.09 Å at 60°, and is 18.0 Å high. The sheet is free-standing, with no atom held, and its unstrained r²SCAN+rVV10 lattice constant is 3.523 Å. The clean slab was relaxed in each semilocal method, also from one random shake, which found nothing lower by over 0.02 eV.", "method": {"r²SCAN+rVV10": "Plane-wave PAW in the DFT code, with a cutoff of 570 eV (the middle of a smooth one), 2 × 2 k-points centred on Γ, Gaussian smearing of 0.01 eV extrapolated to zero, and a dipole correction. Spin is collinear, with a free moment. Each site and saddle is converged to 0.03 eV/Å on DFT's own forces, and each saddle's DFT curvature along its path is negative or nearly zero, unless a doubt says otherwise. Forces had an SCF tolerance of 1e-6 eV an atom, which is looser than the default. Each energy had the default, and the program's search for lower electronic states.", "rev-vdW-DF2": "Converged in the same way at its own lattice constant (+0.8%), with a cutoff of 420 eV. Its points began at r²SCAN+rVV10's, and it had no search of its own for other sites or paths.", "PBEsol": "Converged in the same way at its own lattice constant (+0.3%), with a cutoff of 420 eV. Its points began at r²SCAN+rVV10's, and it had no search of its own for other sites or paths.", "HSE06+D3(BJ)": "Single points on r²SCAN+rVV10's structures, at 420 eV, with the search for lower electronic states. D3 has its published weights, under which its coefficients can jump along a path, so the barriers are HSE06's without it. Only each route's highest saddle was repeated.", "search": "The learned potential PET-OMat-S v1.0.0, corrected to this case's 68 r²SCAN+rVV10 points, proposed the structures. From 8 unlike places it found 7 sites and traced 15 paths between sites. Exchange with the surface's atoms isn't covered. Every energy here is DFT's, but which sites a saddle joins, and the stability of each point in other directions, rest on that corrected potential.", "left_out": "The energies have no zero-point or thermal part, and no spin–orbit coupling. The cell is neutral, and the surface has no defects but those named."}, "known_errors": ["Against 87 measured barriers on flat faces, mostly of metals, r²SCAN+rVV10's median error is 26% (0.08 eV), more often too high than too low, which misses our mark of 20%. Between cases that share an adatom or a substrate and differ by over 0.1 eV, it has the right order in 169 of 186 pairs, with a mean error of 47% of the mean difference. The measurements have errors too, and those of different laboratories sometimes differ severalfold. Only 9 of them aren't on metals (Ge(001), Si(001), TiO2(110), graphene), and there the median error is 31% (0.09 eV), or 26% in PBEsol.", "Against 26 measured adsorption energies of metal atoms, nearly all on metals, r²SCAN+rVV10's median error is 26% (0.53 eV; always guessing the measured median gives 15%), and it binds too strongly in 21. That misses our mark of 10%.", "A harder search from other starts, begun on another potential, was made for 10 random cases of this sort. It changed 1 of 8 barriers by over 0.03 eV (+0.03 eV), and 1 more had a value in only one of the searches. Rearranged structures are only met by chance, and it met one over 0.1 eV below the usual search's lowest in none of those cases. In one its lowest site was 0.4 eV (15%) higher.", "In 5 random cases on sheets, a wider cell changed barriers by a mean of 0.01 eV (2% of their mean size) and at most 0.02 eV, and adsorption energies by a mean of 0.03 eV (1% of their mean size) and at most 0.08 eV. In 1 case the larger cell gave no barrier."], "meanings": "An adsorption energy is from the clean slab and the free atom, and is negative where the atom binds. A barrier for hopping is the highest saddle on the lowest route that was found from the adatom's lowest site to a copy of it, less that site's energy. A structure counts as rearranged, and not as a site, if an atom of the slab has left its place, or if the adatom lies over 2 Å below where it would touch the slab from above (by covalent radii).", "doubts": ["Some of these results are doubtful; see the notes after them."], "energies_eV": {"barrier for hopping, in the easiest direction": {"r²SCAN+rVV10": 0.358, "HSE06": 0.137}, "adsorption energy": {"r²SCAN+rVV10": -3.27, "HSE06+D3(BJ)": -3.072}, "adsorption energy in the rearranged structure": {"r²SCAN+rVV10": -4.726}}, "agreement_between_methods": ["The barrier for hopping spans 0.560 eV among these 4 methods, or 127% of their mean size.", "The adsorption energy spans 0.840 eV among these 4 methods, or 24% of their mean size.", "They agree on the sign of each energy that more than one of them gives."], "routes_in_r²SCAN+rVV10": {"barrier for hopping, in the easiest direction": "Routes of this height span the whole plane. On the corrected potential one of them has 1 move, of 3.5 Å, and advances by (1.8, -3.0) Å."}, "sites_and_saddles_in_r²SCAN+rVV10": {"lowest site": {"nearest_neighbours_A": "1 S at 2.28, 1 S at 2.31, 1 S at 2.35, 1 S at 2.44, 1 Pt at 2.54, 1 Pt at 2.59, 1 Pt at 2.71", "height_over_the_clean_slab's_outermost_atom_A": 0.24, "most_displaced_atom_of_the_slab": "S, by 0.81 Å", "adatom's_Bader_charge_e": 1.4, "adatom's_Hirshfeld_moment_muB": 1.86, "cell's_moment_muB": 3.0, "highest_filled_and_lowest_empty_level_at_the_sampled_k_points_from_the_vacuum_eV": {"r²SCAN+rVV10": [-5.42, -5.08], "HSE06+D3(BJ)": [-5.67, -4.79]}, "atoms_around_the_adatom_A": "V 0.00 0.00 0.00; S -1.60 -1.60 0.27; S 0.20 2.29 -0.23; S 1.86 -1.41 0.20; S 0.15 -0.07 -2.43; Pt -1.60 1.24 -1.54; Pt 0.15 -2.26 -1.26; Pt 1.96 1.16 -1.47; S -3.33 2.19 -0.32; Pt -3.34 -2.02 -1.36; S -3.25 0.02 -2.58"}, "saddle of the hop": {"energy_over_the_lowest_site_eV": 0.358, "nearest_neighbours_A": "1 S at 2.24, 1 S at 2.38, 1 Pt at 2.54", "height_over_the_clean_slab's_outermost_atom_A": 0.9, "most_displaced_atom_of_the_slab": "S, by 0.91 Å, with its neighbours 1 V at 2.24, 1 Pt at 2.39, 1 Pt at 2.43 Å", "adatom's_Bader_charge_e": 1.24, "adatom's_Hirshfeld_moment_muB": 2.69, "cell's_moment_muB": 3.0, "highest_filled_and_lowest_empty_level_at_the_sampled_k_points_from_the_vacuum_eV": {"r²SCAN+rVV10": [-5.13, -4.64], "HSE06+D3(BJ)": [-5.48, -4.28]}, "adatom's_rough_share_of_the_motion_along_the_path": 0.86, "atoms_around_the_adatom_A": "V 0.00 0.00 0.00; S -1.31 1.77 -0.39; S 1.17 -1.79 -1.05; Pt 1.15 0.24 -2.25; S -2.34 -1.70 -0.77; Pt -2.50 0.39 -1.98; S 2.84 1.24 -0.94; S -0.74 -0.60 -3.31; Pt -0.68 -2.73 -2.18; Pt -0.75 3.43 -2.02; S 0.96 2.33 -3.25"}, "other site 1": {"energy_over_the_lowest_site_eV": 0.034, "nearest_neighbours_A": "1 S at 2.25, 2 S at 2.34, 1 S at 2.43, 1 Pt at 2.53, 1 Pt at 2.56, 1 Pt at 2.74", "height_over_the_clean_slab's_outermost_atom_A": 0.24, "most_displaced_atom_of_the_slab": "S, by 0.83 Å", "adatom's_Bader_charge_e": 1.41, "adatom's_Hirshfeld_moment_muB": 1.82, "cell's_moment_muB": 3.0, "highest_filled_and_lowest_empty_level_at_the_sampled_k_points_from_the_vacuum_eV": {"r²SCAN+rVV10": [-5.42, -4.99]}, "atoms_around_the_adatom_A": "V 0.00 0.00 0.00; S -2.17 -0.57 0.21; S 2.13 -0.96 -0.11; S 0.57 2.27 0.18; S 0.13 0.18 -2.42; Pt 0.35 -2.00 -1.50; Pt -1.80 1.22 -1.35; Pt 2.08 1.16 -1.36; S 0.31 -3.98 -0.30; Pt -3.36 -1.88 -1.41; S -1.50 -2.82 -2.59; S -3.52 2.25 -0.21"}, "other site 2": {"energy_over_the_lowest_site_eV": 0.059, "nearest_neighbours_A": "1 S at 2.29, 1 S at 2.42, 1 S at 2.45, 1 Pt at 2.50", "height_over_the_clean_slab's_outermost_atom_A": 0.92, "most_displaced_atom_of_the_slab": "S, by 0.77 Å", "adatom's_Bader_charge_e": 1.24, "adatom's_Hirshfeld_moment_muB": 2.63, "cell's_moment_muB": 3.0, "highest_filled_and_lowest_empty_level_at_the_sampled_k_points_from_the_vacuum_eV": {"r²SCAN+rVV10": [-4.98, -4.5]}, "atoms_around_the_adatom_A": "V 0.00 0.00 0.00; S 0.11 -2.25 -0.41; S -1.63 1.44 -1.06; S 1.75 1.39 -1.00; Pt 0.06 0.48 -2.45; Pt -1.68 -2.74 -2.01; S -1.66 -0.76 -3.36; S 1.79 -0.77 -3.35; Pt 1.83 -2.76 -2.02; S -3.47 -1.65 -0.87; S 3.61 -1.68 -0.87; Pt -3.44 0.34 -2.18; Pt 3.56 0.33 -2.16"}, "rearranged structure": {"energy_over_the_lowest_site_eV": -1.456, "place": "beneath the surface", "nearest_neighbours_A": "2 S at 2.27, 1 S at 2.36, 1 S at 2.40, 1 Pt at 2.42", "height_over_the_clean_slab's_outermost_atom_A": -0.69, "most_displaced_atom_of_the_slab": "Pt, by 1.80 Å, with its neighbours 2 S at 2.26, 1 V at 2.42 Å", "adatom's_Bader_charge_e": 1.55, "adatom's_Hirshfeld_moment_muB": 1.31, "cell's_moment_muB": 1.0, "highest_filled_and_lowest_empty_level_at_the_sampled_k_points_from_the_vacuum_eV": {"r²SCAN+rVV10": [-5.9, -5.32]}, "atoms_around_the_adatom_A": "V 0.00 0.00 0.00; S -1.63 1.28 0.92; S 0.29 -2.05 0.92; S 1.97 1.14 0.63; S -1.47 -0.85 -1.70; Pt 0.67 0.39 -2.29; Pt -3.27 0.16 -0.43; Pt -1.50 -2.91 -0.44; S 0.16 2.58 -2.09; S 2.32 -1.15 -2.09; Pt -1.53 3.22 -0.53; Pt 2.02 -2.94 -0.53; Pt 1.97 3.20 -0.61; Pt 3.75 0.10 -0.61; S -3.28 -1.89 0.79"}}, "clean_surface": {"band_edges_on_a_Γ_centred_3x3_mesh_from_the_vacuum_eV": {"r²SCAN+rVV10": [-6.68, -4.6], "HSE06+D3(BJ)": [-7.04, -4.33]}, "the_same_at_the_k_points_of_the_adatom's_runs,_which_can_miss_the_edges": {"r²SCAN+rVV10": [-6.68, -4.6], "HSE06+D3(BJ)": [-7.08, -4.33]}}, "free_atom": {"moment_muB": {"r²SCAN+rVV10": 5.0, "rev-vdW-DF2": 5.0, "PBEsol": 5.0, "HSE06+D3(BJ)": 5.0}, "has_fractional_occupations_in": ["rev-vdW-DF2", "PBEsol"], "note": "Each is that method's lowest state, while the real atom has 3 unpaired electrons (by ASE's table)."}, "notes_on_the_results": {"doubts": ["The search met a structure in which the atom has gone beneath the surface, or displaced or reacted with its atoms, and which is 1.46 eV lower in r²SCAN+rVV10. So any barriers are those of a metastable adatom, and the barrier to that structure, which wasn't calculated, may be lower.", "In r²SCAN+rVV10 a path between sites that is lower than the hop leads down into a rearranged structure, on the corrected potential. It wasn't counted as a hop, so the atom may well sink or react before it hops, and no rates are given."]}, "run_times": ["r²SCAN+rVV10 scan of a sheet's lattice constant in the DFT code (3 atoms): 19 s on 8 vCPUs (AMD EPYC).", "r²SCAN+rVV10 relaxation of a clean slab (48 atoms): 124 s on 16 vCPUs (AMD EPYC).", "search for sites and paths on the learned potential PET-OMat-S v1.0.0 (49 atoms): 150 s on 8 vCPUs (Intel Xeon).", "r²SCAN+rVV10 single points that steer the search in the DFT code, 10 runs (49 atoms): 13 to 24 s each on one H100.", "search for sites and paths on the learned potential PET-OMat-S v1.0.0, corrected to the DFT points so far, 2 runs (49 atoms): 5,060 to 6,338 s each on 8 vCPUs (AMD EPYC, Intel Xeon).", "search for sites and paths on the learned potential PET-OMat-S v1.0.0, corrected to the DFT points so far, 4 runs (49 atoms): 4,744 to 14,441 s each on 16 vCPUs (AMD EPYC).", "r²SCAN+rVV10 points that settle a minimum, and its search for lower states, in the DFT code, 4 runs (49 atoms): 45 to 80 s each on one H100.", "r²SCAN+rVV10 points that settle a saddle, and its search for lower states, in the DFT code, 4 runs (49 atoms): 53 to 102 s each on one H100.", "r²SCAN+rVV10 single point of a clean slab, with the search for lower states, in the DFT code (48 atoms): 245 s on 16 vCPUs (AMD EPYC 9755).", "r²SCAN+rVV10 states of a free atom in the DFT code (1 atoms): 83 s on 8 vCPUs (AMD EPYC).", "r²SCAN+rVV10 single point of a clean slab, for its band edges, in the DFT code (48 atoms): 8 s on one H100.", "r²SCAN+rVV10 single points for the adatom's vibrations in the DFT code, 2 runs (49 atoms): 26 to 33 s each on one H100.", "rev-vdW-DF2 scan of a sheet's lattice constant in the DFT code (3 atoms): 51 s on 8 vCPUs (Intel Xeon).", "rev-vdW-DF2 relaxation of a clean slab, 2 runs (48 atoms): 15 to 245 s each on 16 vCPUs (Intel Xeon).", "rev-vdW-DF2 single point of a clean slab, with the search for lower states, in the DFT code (48 atoms): 75 s on 16 vCPUs (AMD EPYC 9755).", "rev-vdW-DF2 states of a free atom in the DFT code (1 atoms): 48 s on 8 vCPUs (AMD EPYC).", "rev-vdW-DF2 points that settle a minimum, and its search for lower states, in the DFT code, 3 runs (49 atoms): 39 to 64 s each on one H100.", "rev-vdW-DF2 points that settle a saddle, and its search for lower states, in the DFT code (49 atoms): 42 s on one H100.", "PBEsol scan of a sheet's lattice constant in the DFT code (3 atoms): 34 s on 8 vCPUs (Intel Xeon).", "PBEsol relaxation of a clean slab, 2 runs (48 atoms): 13 to 53 s each on 16 vCPUs (AMD EPYC, Intel Xeon).", "PBEsol single point of a clean slab, with the search for lower states, in the DFT code (48 atoms): 61 s on 16 vCPUs (AMD EPYC 9755).", "PBEsol states of a free atom in the DFT code (1 atoms): 22 s on 8 vCPUs (AMD EPYC).", "PBEsol points that settle a minimum, and its search for lower states, in the DFT code, 3 runs (49 atoms): 38 to 56 s each on one H100.", "PBEsol points that settle a saddle, and its search for lower states, in the DFT code (49 atoms): 33 s on one H100.", "HSE06+D3(BJ) single point of a clean slab, with the search for lower states, in the DFT code (48 atoms): 33 s on one H100.", "HSE06+D3(BJ) states of a free atom in the DFT code (1 atoms): 238 s on 8 vCPUs (Intel Xeon).", "HSE06+D3(BJ) single point of a clean slab, for its band edges, in the DFT code (48 atoms): 9 s on one H100.", "HSE06+D3(BJ) single points, with the search for lower states, in the DFT code (49 atoms): 57 s on one H100."]}